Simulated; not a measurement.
{"title": "Selective deposition: a molecule's loss from a full layer of AcOH [acetic acid] on bare C54-TiSi₂(001), by heat", "notation": "A star marks what is bound to the surface. Where an atom or a bond is called the face's, it may be the layer's.", "scope": "Only a few sorts of loss were searched, and “the by-product” is whatever leaves the layer. The molecule's going back as it came isn't among them. What a scission leaves on the metal wasn't followed further. No other isomer of what leaves was searched.", "series": [{"series": "Selective deposition: a molecule's loss from a layer of AcOH [acetic acid] on each surface, by heat", "what_changes": "the surface"}, {"series": "Selective deposition: a molecule's loss from a layer of each inhibitor on bare C54-TiSi₂(001), by heat", "what_changes": "the inhibitor"}], "method": {"slab": "The slab was cut from the bulk crystal, with 4 atomic layers. The lowest 2 are held at the bulk's places. It carries a layer of C₂H₃O₂ and H from AcOH, held by O–Ti, O–Si and C–Si bonds (AcOH → C₂H₃O₂* + H*), with 5 in the cell, or 3.2 per nm². Learned potentials proposed that packing, and it's full by our own criterion. For each sort of loss up to three molecules were tried, from the half that the potential finds better held (or the nearest pairs, for a disulfide), and the easiest is given. A weaker one may go sooner, and the last ones later. For this record DFT relaxed all but the 48 held atoms of the slab's 136 (Ti₃₂Si₆₄C₁₀H₂₀O₁₀), in a periodic cell of 12.55 by 12.62 Å at 98° (1.57 nm²) that is 27.5 Å high.", "dft": "Plane-wave PAW DFT, with a cutoff of 540 eV (around which the plane waves fade out), a 2×2 mesh of k-points shifted from Γ by 0.5 and 0.5 of a step, Gaussian smearing of 0.2 eV and a dipole correction. Structures were converged on r²SCAN+rVV10's own forces, to 0.03 eV/Å unless a doubt says otherwise, by our optimiser, in which a learned potential only chooses the next point. Each energy is then a single point with a search for lower electronic states, magnetic ones included. The values in optB88-vdW, rev-vdW-DF2 and RPBE are such single points on r²SCAN+rVV10's structures, and not those methods' own minima or saddles. RPBE has no dispersion term, so can put a state that dispersion binds, as it does a large adsorbed molecule, far too high.", "search_for_reactions": "The sorts of reaction were chosen by rule, from the molecule's groups and the face's sites. Each was searched with the potential PET-MAD (PET-MAD-S 1.6, learned from r²SCAN without spin), with D3(BJ) added, from many conformers at a few sites of each kind, by climbing from half-made bonds and by driving them. DFT followed the likeliest paths of the likeliest sorts, going by their tops and by how firmly their products are held. A product is its own path's, and a lower one may lie at another site. No barrier was searched for between the layer and a path's own start. A lower path, or another reaction altogether, may exist.", "warnings": "The optimiser's points go through the program's interface for dynamics, which can warn of a trajectory's energy whenever the search jumps to an unrelated structure. A real change of electronic state at a given structure shows against its single point, and is then listed as a doubt.", "states": "All of these are r²SCAN+rVV10's, unless a key names another method. An atom's number is its place in the cell, and a bonded neighbour is any atom within about 1.3 times the sum of the covalent radii, which at a saddle can be a mere contact. Energies count from the surface before the step, with any arriving gas far away. The dipole is the whole cell's, and is positive where its positive end is on top. Positions are those of the molecule and the atoms that hold it, with the vacuum along +z."}, "known_errors": ["This method's transition states missed our check against measurements: r²SCAN+rVV10 put 18 of 19, mostly of small molecules on silicon and metals, lower against the gas than experiments do, and was off by 0.38 eV on average (76% of their mean size, or 3.7 decades in a rate at 250 °C), and rev-vdW-DF2 by 0.30 eV (59%). A second check judged r²SCAN+rVV10's mean errors by pass marks that we fixed beforehand. Its measurements are mostly of small molecules, and its desorptions mostly of weakly bound ones, near 200 K. The 55 free-energy barriers to desorption from metals were 22% off, mostly too high, which passes, but is no better than guessing one value for all (rev-vdW-DF2 was 30% off, mostly too low, and misses). Without Au and Ag r²SCAN+rVV10's error is 32%, which would miss. The 31 on bare oxides and graphite were 18% off, which passes (rev-vdW-DF2 was 29% off, and misses). The 20 prefactors of desorption were 1.5 decades off, mostly too high, which only just passes, but is no better than guessing one value for all. The 16 free-energy barriers to a first reaction on metals were 26% off, mostly too low, which misses (rev-vdW-DF2 was 26% off, mostly too low, and misses). The 14 free-energy barriers to a layer's decomposition on metals were 51% off, mostly too high, which misses, and is no better than guessing one value for all (rev-vdW-DF2 was 50% off, and misses). The worst was four times too high, in a perfect layer that left its fragments no free site, and 3 more layers gave no value. The 10 chances that a precursor reacts at a collision were 4.2 decades off, too high in 8, which misses, and is no better than guessing one value for all (rev-vdW-DF2 was 4.0 decades off, too high in 8, and misses). About half of those references are our estimates from the dose that saturates a face, whereas the calculation is for its best site. The 12 chances that H₂ or CH₄ reacts at a collision with a metal were 1.6 decades off, too high in 12, which passes (rev-vdW-DF2 was 1.0 decades off, too high in 10, and passes). The 43 full layers' densities were 27% off, which misses. On metals the outcome was right for 42 of 43 molecules that react on heating, and 18 of 27 that leave whole, which misses. Another 5 of its slowest cases hadn't ended. No rate was checked for a precursor of Mo, Ru or Hf, on a native oxide, or for any precursor on a layer.", "Outside the rates, energies are electronic ones, extrapolated to no smearing, with no zero-point, thermal or entropy terms and no spin–orbit coupling. They hold for this slab and coverage, and the slab's size wasn't varied for this case.", "The layer is one small, perfect patch, and its neighbours' rearranging adds noise to every energy. A molecule beside a gap, a step or an earlier loss may go much sooner. One that has made further bonds to the face or to its neighbours, which this layer leaves out, may go much later.", "These are calculated steps on ideal slabs, and no forecast of whether or where a film grows, even where the methods agree. A rule that we built on such steps called 22 of 50 published cases of selective deposition rightly (44%), where always saying “no selectivity” gets 25.", "The TiSi₂(001) slab isn't in its lowest form. The values here count from the slab as it was prepared, unless they say otherwise. We didn't test whether a state has taken a lower form."], "doubts": ["An acid's layer on a metal may also decompose by C–H scission, which wasn't searched, and so may go far sooner than this.", "Some of these results are doubtful; see the notes after them."], "reactions": [{"sort": "C–O scission", "equation": "C₂H₃O₂* → C₂H₃O* + O*", "reacting_bonds": {"where_the_path's_search_began": "with the C brought to a Ti atom bonded to one O, seven Si and two Ti, for the third molecule that was tried", "bonds_to_break": ["C98–O99"], "pairs_that_the_search_drew_together": ["C98–Ti80"]}, "outcome": "No saddle was found. The path rose to a shallow minimum 0.14 eV above its start. So as far as it was followed, the step needs only the rise to the path's end.", "values": [{"quantity": "reaction energy with all the products on the surface, from the surface before it", "eV": {"r²SCAN+rVV10": 0.14, "optB88-vdW": 0.07, "rev-vdW-DF2": 0.11, "RPBE": 0.08}, "agreement": "The slab's 3 methods with dispersion agree on the sign, and span 0.07 eV, or 50% of r²SCAN+rVV10's value. RPBE, without dispersion, has the same sign as r²SCAN+rVV10."}], "states": [{"state": "the path's start", "is": "a minimum", "energy_eV": 0.0, "lengths_Å": {"C98–O99": 1.52, "C98–Ti80": 2.9}}, {"state": "the path's end", "is": "a minimum", "energy_eV": 0.14, "lengths_Å": {"C98–O99": 2.04, "C98–Ti80": 2.92}, "bonded_neighbours_Å": {"Ti80": "O100 2.04, Si90 2.53, Si64 2.55, Si71 2.58, Si96 2.70, Si86 2.70, Si95 2.78, Si84 2.80", "C98": "O100 1.27, C97 1.49, Si88 1.96", "O99": "Si95 1.67, Ti79 1.94"}, "bader_charges_e": {"Ti80": 1.37, "C98": 0.34, "O99": -1.39}, "work_function_eV": 3.67, "dipole_e_Å": 0.19}], "positions_Å": {"the path's end": "Ti79 13.74 7.02 12.52; Ti80 10.11 10.15 12.41; Si88 13.42 9.73 12.45; Si95 10.87 7.48 12.38; C97 13.06 9.25 15.42; C98 12.40 9.53 14.12; O99 12.14 7.61 13.46; O100 11.19 9.93 14.13"}}], "other_sorts_that_were_searched": [{"sort": "C–C scission", "equation": "C₂H₃O₂* → CH₃* + CO₂", "outcome": "The potential ranked it behind those above, so DFT didn't follow it."}], "rates": {"about": "Rates are by transition-state theory, from each named method's energies on r²SCAN+rVV10's structures, with a value for each temperature. The spread is the range of the methods' logarithms. rev-vdW-DF2 and optB88-vdW are close kin, so their agreement shows little. Gases are ideal, with their translation, rigid rotation, symmetry number and spin. Estimated vibrations come from a rule of ours, which turns a gas's rigid motions into soft vibrations and is fitted to calculated ones, so their prefactors are only typical ones. On 919 calculated states, most of them outside that fit, it misses the free energy's thermal part by 12% on average (about 13-fold in a rate at 280 °C), and by far more with bulky ligands, so it's shifted to match a like calculated state where there is one. “At once” marks a constant over kT/h, about 10¹³ s⁻¹, where this theory fails and no spread is given. A reaction's rate is how fast an unreacted site is converted for good, if that were its only reaction. A product can fall back until its by-product leaves, or until a further step uses it up, which is assumed to take a second. Only the time that a site spends unreacted is counted, so a rate can exceed that step's. Tunnelling, other conformers and a weakly bound molecule's free gliding are left out, so the spread isn't the whole error. These are single steps on an ideal face, and not rates of growth.", "celsius": [150, 250, 350, 450], "reactions": [{"equation": "C₂H₃O₂* → C₂H₃O* + O*", "note": "Its energy rises all the way to its products, with no transition state. By r²SCAN+rVV10 at 150 °C its product mostly falls back, so its rate rests on the assumed further step, and would be higher if that is quicker, as when its parts move apart on the metal or one of them desorbs.", "vibrations": "estimated", "log10_rate_of_first_reaching_its_product_per_site_per_second": {"r²SCAN+rVV10": [11.3, 11.7, 11.9, 12.2], "rev-vdW-DF2": [11.6, 11.9, 12.1, 12.3], "optB88-vdW": [12.1, 12.3, 12.5, 12.6], "spread": [0.8, 0.6, 0.6, 0.4]}, "log10_rate_per_site_per_second": {"r²SCAN+rVV10": [-1.7, -1.4, -1.1, -1.0], "rev-vdW-DF2": [-1.4, -1.1, -0.9, -0.8], "optB88-vdW": [-0.8, -0.7, -0.6, -0.5], "spread": [0.9, 0.7, 0.5, 0.5]}}]}, "notes_on_the_results": {"doubts": ["This four-layer slab takes a slight (2×1) distortion, which is calculated and not a measured one.", "In C₂H₃O₂* → C₂H₃O* + O* nothing was followed to the gas. Its products lie where the path ended, which may be far above their lowest places. So the molecule may decompose nearly as fast as it crosses that top."]}, "run_times": ["r²SCAN+rVV10 relaxation, with the learned potential PET-MAD choosing the steps (136 atoms): 94 s on 16 vCPUs (AMD EPYC).", "r²SCAN+rVV10 single point, with a search for lower electronic states, 3 runs (136 atoms): 603 to 886 s each on 16 vCPUs (AMD EPYC, Intel Xeon).", "search for the step's paths with the learned potential PET-MAD and D3(BJ), 2 runs (136 atoms): 2,897 to 3,358 s each on 32 vCPUs (AMD EPYC).", "r²SCAN+rVV10 search for saddles and their ends in the DFT code, with the learned potential PET-MAD choosing the steps (136 atoms): 5,335 s on 16 vCPUs (Intel Xeon).", "rev-vdW-DF2 single point, with a search for lower electronic states, 2 runs (136 atoms): 385 to 863 s each on 16 vCPUs (AMD EPYC, Intel Xeon).", "optB88-vdW single point, with a search for lower electronic states, 2 runs (136 atoms): 316 to 330 s each on 16 vCPUs (AMD EPYC).", "RPBE single point, with a search for lower electronic states, 2 runs (136 atoms): 619 s each on 16 vCPUs (Intel Xeon)."]}